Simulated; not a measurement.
{"formula": "Na4NpO4(OH)3·2H2O", "space_group": "P-1", "property": "effective masses", "method": {"name": "r²SCAN without spin–orbit coupling or phonons, as the bare bands' conductivity masses, averaged over each edge's carriers at 300 K", "program": "The DFT code and BoltzTraP2 26.3.1"}, "notes": ["A carrier's mass is the harmonic mean over directions.", "The distance to the next band is the least at one k-point, among the states within 0.1 eV of the edge.", "A density-of-states mass gives the effective density of states at 300 K, and can lie under the conductivity mass where a band isn't parabolic.", "Values are capped at 50 mₑ. A heavier mass is only rough, and the interpolation's noise can make it far too light.", "In reality an actinide's 5f bands are much changed by spin–orbit coupling and by correlation, which are left out, so the figures for any edge that is made of them are only a rough guide.", "Coordinates of k are in the reciprocal axes of the conventional cell.", "The remaining notes are on the crystal's structure and ground state.", "Where empty 5f levels set the gap, that in r²SCAN can be far narrower than a hybrid functional's, and we haven't tested it against measurement.", "With spin–orbit coupling a gap in r²SCAN is usually too narrow, so it needn't be nearer the real one than the gap without."], "caution": "Some of these results are doubtful; see the notes after them.", "values": {"electron_mass_mₑ": "over 50", "electron_masses_by_direction_mₑ": {"at 4° from [101]": "over 50", "at 17° from a": "over 50", "at 3° from the normal to the ac plane": "over 50"}, "electron_density_of_states_mass_mₑ": 44, "effective_density_of_conduction_states_at_300_K_per_cm3": 7.4e+21, "conduction_bottom_at": "zone-boundary point k = (−0.5, 0.5, 0.5)", "distance_to_the_next_conduction_band_eV": 0.0, "hole_mass_mₑ": 27, "hole_masses_by_direction_mₑ": {"at 13° from b": 16, "at 16° from [1−1−1]": 33, "at 27° from the normal to the bc plane": "over 50"}, "hole_density_of_states_mass_mₑ": 22, "effective_density_of_valence_states_at_300_K_per_cm3": 2.5e+21, "valence_top_at": "zone-boundary point k = (0, 0, 0.5)", "distance_to_the_next_valence_band_eV": 0.0}, "structure": {"cell": {"a": 5.928, "b": 8.036, "c": 10.856, "alpha": 104.14, "beta": 101.1, "gamma": 106.84}, "sites": [["Na", "2i", 0.0256, 0.2208, 0.0933], ["Na", "2i", 0.1124, 0.3536, 0.4235], ["Na", "2i", 0.2895, 0.0331, 0.5843], ["Na", "2i", 0.4461, 0.1589, 0.9243], ["Np", "2i", 0.1353, 0.9136, 0.2485], ["O", "2i", 0.0178, 0.1984, 0.5958], ["O", "2i", 0.0779, 0.9469, 0.7473], ["O", "2i", 0.1112, 0.2741, 0.8964], ["O", "2i", 0.25, 0.5791, 0.6367], ["O", "2i", 0.2561, 0.6343, 0.8827], ["O", "2i", 0.2905, 0.0361, 0.0924], ["O", "2i", 0.3181, 0.4511, 0.2787], ["O", "2i", 0.3533, 0.7806, 0.24], ["O", "2i", 0.3794, 0.1035, 0.3929], ["H", "2i", 0.093, 0.331, 0.629], ["H", "2i", 0.2087, 0.5119, 0.8916], ["H", "2i", 0.2528, 0.6142, 0.7858], ["H", "2i", 0.3517, 0.6859, 0.6213], ["H", "2i", 0.3308, 0.5694, 0.266], ["H", "2i", 0.428, 0.1472, 0.1441], ["H", "2i", 0.4904, 0.4546, 0.3095]], "relaxed_in": "r²SCAN", "starting_structure": "a measured one from the Crystallography Open Database"}, "ground_state": {"method": "r²SCAN", "program": "dft", "energy_above_hull_meV_per_atom": 1, "magnetic_order": "none"}, "notes_on_the_results": {"notes": ["The conduction band comes within 0.02 eV of its bottom at the zone-boundary point k = (0, 0, 0.5) too.", "Electrons, whose edge lies at the zone-boundary point k = (−0.5, 0.5, 0.5): 5100 mₑ at 4° from [101], 11000 at 17° from a and 32000 at 3° from the normal to the ac plane, with a harmonic mean of 9300. Their band comes within 0.02 eV of that edge at the zone-boundary point k = (0, 0, 0.5), where the gap counts as direct. Their density-of-states mass, with all bands and valleys, is 44.1 mₑ. At the edge's own wavevector, the next band lies 0.01 eV higher. Among the states within 0.1 eV of the edge, that vertical distance falls to zero.", "Holes, whose edge lies at the zone-boundary point k = (0, 0, 0.5): 15.5 mₑ at 13° from b, 33.3 at 16° from [1−1−1] and 55 at 27° from the normal to the bc plane, with a harmonic mean of 26.7. Their density-of-states mass, with all bands and valleys, is 21.7 mₑ. At the edge's own wavevector, the next band lies 0.02 eV lower. Among the states within 0.1 eV of the edge, that vertical distance falls to zero.", "The gap of these bands, 1.72 eV, is well under HSE06's with spin–orbit coupling, 3.29, so their edges may be other states than the real ones, or have other shapes."], "on_the_method": {"known_error": "We have no test on bands as narrow as its electrons' and holes', whose masses depend strongly on the functional, and whose real carriers often hop as small polarons."}}, "run_times": {"this_property": ["r²SCAN single point with band energies, 5 runs (42 atoms, 24 k-points): from 15 s (bands at 1 k-point) to 69 s (bands at 320 k-points) on 16 vCPUs (AMD EPYC), summing to 4.0 min.", "BoltzTraP2, band interpolation and Boltzmann transport (42 atoms, 12 bands, 261 irreducible k-points): 4 s on 4 vCPUs (Intel Xeon).", "Together these used 63 vCPU-minutes."]}}